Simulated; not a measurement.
{"formula": "MnScO3", "space_group": "P6_3cm", "property": "refractive index and optical absorption", "method": {"name": "r²SCAN+U by independent particles, moved to HSE06's gap, without excitons, local fields, phonons or spin–orbit coupling", "program": "dft", "known_error": "We have no test on magnets, and in our tests on 54 other crystals with direct gaps over 1.2 eV, it missed the refractive index measured below the gap by 3% on average."}, "notes": ["The onsets share the error of HSE06's gap. In our tests on 44 magnetic insulators of 3d metals, HSE06 missed the measured gap, mostly an edge of absorption, by 0.7 eV on average, and was usually too wide.", "The remaining notes are on the crystal's structure and ground state.", "In our tests on oxides, the gap in r²SCAN with a U missed measured ones by 0.5 eV on average, and was about as often too wide as too narrow.", "r²SCAN+U can choose the wrong magnetic order, or give one to a crystal that really has none."], "caution": "Some of these results are doubtful; see the notes after them.", "structure": {"cell": {"a": 5.838, "c": 11.18}, "sites": [["Mn", "6c", 0.3331, 0, 0], ["Sc", "2a", 0, 0, 0.2247], ["Sc", "4b", "1/3", "2/3", 0.2703], ["O", "2a", 0, 0, 0.0319], ["O", "4b", "1/3", "2/3", 0.4736], ["O", "6c", 0.3017, 0, 0.832], ["O", "6c", 0.366, 0, 0.1671]], "relaxed_in": "r²SCAN+U (U = 1.7 eV on Mn)", "starting_structure": "a calculated one from the Materials Project"}, "values": {"refractive_index_at_long_wavelengths": 2.14, "electronic_permittivity": 4.6, "refractive_index_at_589_nm": 2.24, "refractive_index_at_589_nm_by_polarisation": {"across c": 2.2, "along c": 2.3}, "birefringence_at_long_wavelengths": 0.126, "birefringence_at_589_nm": 0.111, "abbe_number": null, "onset_of_direct_absorption_at_1_per_μm_eV": 2.74, "onset_above_band_gap_eV": 0.02, "onset_of_direct_absorption_at_10_per_μm_eV": 4.18, "direct_absorption_at_589_nm_per_μm": 0, "efficiency_of_an_ideal_solar_cell_0.5_μm_thick_by_direct_absorption_percent": 8.1}, "ground_state": {"method": "r²SCAN+U", "program": "dft", "energy_above_hull_meV_per_atom": 0, "magnetic_order": "ferrimagnetic"}, "notes_on_the_results": {"notes": ["Every transition is moved up by 1.36 eV, which makes the least direct gap 2.72 eV, as in HSE06. That is also its band gap.", "The transition across r²SCAN+U's least direct gap, at Γ, is weak: its Kane energy 2|p|²/m is 0.30 eV, as a mean over polarisations (0.45 across c and 0.00 along c). No transition at that point up to 3.0 eV higher has a mean Kane energy of 1 eV.", "Some polarisation reaches 1 per μm at 2.72 eV, and at 3.86 eV all of them do, a spread of 1.14 eV. By axis, it is first reached at 2.73 eV across c and 3.86 eV along c.", "Up to 10 eV, the mean ε₂, smoothed, has peaks of 0.98 at 3.0 eV, 1.7 at 4.3 eV and 6.4 at 9.6 eV.", "The mean index rises by 0.1052 from 656 to 486 nm, for an Abbe number of 11.8, which doesn't count, since the crystal absorbs at or near those wavelengths.", "Sunlight (AM1.5G) offers 3.8 mA/cm² above the band gap of 2.72 eV, of which a film 500 nm thick on a mirror, with no reflection at its front, absorbs 3.6. With only the radiative loss of a perfect absorber with that gap, a film's efficiency would be 8.1%. That is as uncertain as the absorption near the edge.", "The shift exceeds the gap that it corrects, so the strength of the absorption near the edge is uncertain. Where that absorption is strong, the index is uncertain too, even at long wavelengths. In a magnet one shift for all transitions is crude, and those within an ion's own shell, which colour many such crystals, are missing. Its magnetic order, with its orbitals, has less symmetry than the given structure, and so adds to any difference between polarisations. Domains, or warmth, would average that part out.", "The order of its spins splits polarisations that the given structure makes alike, so the spread of the onsets is unsure, and the birefringence may owe something to that order."]}, "run_times": {"this_property": ["HSE06 single point (30 atoms, 24 k-points, spin-polarised): 66 s on 16 vCPUs (AMD EPYC).", "r²SCAN+U single point with independent-particle optics, 2 runs (30 atoms, 192 k-points, spin-polarised): 2.3 min (1 k-point for the optics, 97 empty bands) and 56 min (138 empty bands) on 16 vCPUs (AMD EPYC).", "Together these used 16 vCPU-hours."]}}